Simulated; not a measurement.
{"formula": "Y6AgAl2", "space_group": "Immm", "property": "relaxed structure and formation energy", "method": {"name": "r²SCAN", "program": "dft", "known_error": "On alloys and other crystals with few anions or none in our tests, it missed measured formation enthalpies by 0.05 eV per atom and volumes by 1.5% on average. Its competing phases and elements may have used any of our builds. Put on one zero, their energies agreed within 0.13 meV per atom in nine of ten, but about one magnetic run in fifty ended in another state."}, "notes": ["A learned potential took the relaxation's first steps, and DFT finished it. No distortion of lower symmetry was looked for, except any that an order of spins or orbitals brings, so the crystal may be unstable against one.", "The hull is built from a list of measured and predicted phases of these elements, in the same method. Most of those were relaxed by a learned potential and then loosely by DFT, which in a few left the potential's cell as it was.", "In our tests the cohesive energies of 22 transition metals missed by 0.4 eV per atom on average, and a compound carries its elements' errors in proportion.", "The states at the Fermi level are averaged over about 0.1 eV.", "A label such as Y1 counts that element's sites, in the structure's order.", "The formation energy is relative to hcp Y (ferromagnetic in r²SCAN, unlike the real metal; the moments lower that metal by about 40 meV per Y atom), fcc Ag and fcc Al.", "Our list of phases has no other structure of this formula, so none was compared."], "caution": "Some of these results are doubtful; see the notes after them.", "structure": {"cell": {"a": 9.688, "b": 9.941, "c": 10.425}, "sites": [["Y", "8l", 0, 0.2932, 0.3244], ["Y", "8m", 0.1946, 0, 0.2527], ["Y", "8n", 0.1772, 0.268, 0], ["Ag", "2a", 0, 0, 0], ["Ag", "2c", 0.5, 0.5, 0], ["Al", "4e", 0.3587, 0, 0], ["Al", "4j", 0.5, 0, 0.3774]], "relaxed_in": "r²SCAN", "before_relaxation": {"source": "a calculated one from the Alexandria database", "space_group": "Immm", "cell": {"a": 9.698, "b": 9.94, "c": 10.373}, "sites": [["Y", "8l", 0, 0.2902, 0.3247], ["Y", "8m", 0.1953, 0, 0.2517], ["Y", "8n", 0.1777, 0.2685, 0], ["Ag", "2a", 0, 0, 0], ["Ag", "2c", 0.5, 0.5, 0], ["Al", "4e", 0.3594, 0, 0], ["Al", "4j", 0.5, 0, 0.3759]]}}, "values": {"formation_energy_eV_per_atom": -0.256, "energy_above_hull_meV_per_atom": 41, "cohesive_energy_eV_per_atom": 4.12, "band_gap_eV": 0.0, "states_at_fermi_level_per_eV_per_atom": 0.6, "unenhanced_sommerfeld_coefficient_mJ_per_K2_per_mol_of_atoms": 1.41, "density_g_per_cm3": 4.6, "volume_Å3_per_atom": 27.89, "magnetic_order": "ferromagnetic", "kind_of_order_is_decided_in_this_method": false, "net_moment_μB_per_formula_unit": 0.82, "dimensions_of_bonding": 3, "is_polar": false, "nearest_neighbours_Å": {"Al–Al": 2.56, "Y–Al": 2.94, "Y–Ag": 3.17}, "neighbours": {"Y1": "3 Al (1 at 2.94 and 2 at 3.07 Å), 1 Ag at 3.44 Å and 9 Y at 3.55 to 3.80 Å", "Y2": "2 Al at 3.08 and 3.23 Å, 2 Ag at 3.19 and 3.24 Å and 9 Y at 3.55 to 3.77 Å", "Y3": "3 Al (2 at 3.15 and 1 at 3.19 Å), 2 Ag at 3.17 and 3.89 Å and 9 Y at 3.43 to 3.80 Å", "Ag1": "8 Y (4 at 3.17 and 4 at 3.24 Å) and 2 Al at 3.47 Å", "Ag2": "12 Y (4 at 3.19, 4 at 3.44 and 4 at 3.89 Å) [distorted icosahedron]", "Al1": "1 Al at 2.74 Å, 8 Y (4 at 3.07, 2 at 3.08 and 2 at 3.19 Å) and 1 Ag at 3.47 Å", "Al2": "1 Al at 2.56 Å and 8 Y (2 at 2.94, 4 at 3.15 and 2 at 3.23 Å)"}, "lowest_mixture_of_other_formulas": [{"formula": "Y2Al", "space_group": "Pnma", "share_of_atoms": 0.667, "formation_energy_eV_per_atom": -0.336, "structure_is_from": "the Materials Project"}, {"formula": "Y2Ag", "space_group": "Pnma", "share_of_atoms": 0.333, "formation_energy_eV_per_atom": -0.221, "structure_is_by_analogy": true}], "energy_above_that_mixture_meV_per_atom": 41}, "notes_on_the_results": {"notes": ["The magnetic order is undecided, since the lowest states are too close to rank with confidence. DFT often gives a metal weak moments that the real one lacks, so this one's may not be real."]}, "run_times": {"relaxation_and_ground_state": ["The learned potential PET-MAD, first guess at the structure, which DFT may not use (18 atoms): 13 s on 4 vCPUs (Intel Xeon).", "r²SCAN single point, 2 runs (18 atoms): 28 s (4×4×4 k-mesh, light settings) and 65 s (3×3×3 k-mesh, spin-polarised) on 4 vCPUs (Intel Xeon).", "r²SCAN single point, 12 runs: from 8 s (18 atoms, 192 k-points) to 83 s (18 atoms, 4×4×4 k-mesh, spin-polarised, light settings) on 16 vCPUs, summing to 7.4 min.", "r²SCAN relaxation, 3 runs (18 atoms): from 17 s (192 k-points, 5 steps) to 35 s (96 k-points, spin-polarised, 6 steps) on 16 vCPUs, summing to 76 s.", "r²SCAN single point with band energies (18 atoms, 192 k-points, bands at 107 k-points, spin-polarised): 88 s on 16 vCPUs (Intel Xeon).", "Together these used 2.8 vCPU-hours."]}}